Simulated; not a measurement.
{"formula": "NaTl2SnBr5", "space_group": "Cmc2_1", "property": "electric field gradients and quadrupole couplings", "method": {"name": "r²SCAN+rVV10", "program": "dft", "known_error": "In our tests on 74 crystals, 83 quadrupole couplings of various elements lay typically 10% from the measured ones, and within 25% four times in five, though small ones can be far off."}, "notes": ["The gradients are for atoms at rest. Vzz is the tensor's principal value of largest size. A coupling is the size of eQVzz/h, for the isotope's tabulated quadrupole moment Q (Stone, IAEA, INDC(NDS)-0833, 2021). A site's number counts its element's sites in the structure's order.", "Spin–orbit coupling is left out, which can move the gradients at and beside Tl and Sn. In our tests it moved some heavy elements' by next to nothing, and Bi's in Bi₂Se₃ by over half.", "We haven't compared a gradient at Tl1 and Tl2 with measurement, so the known error doesn't cover it.", "The remaining notes are on the crystal's structure and ground state.", "Without spin–orbit coupling, the gap in r²SCAN+rVV10 of a halide of Tl or Pb is typically about 10% too narrow."], "caution": "Some of these results are doubtful; see the notes after them.", "values": {"sites": {"Na": {"Vzz_1e21_V_per_m2": 0.27, "asymmetry": 0.69, "isotope": "23Na", "quadrupole_coupling_size_MHz": 0.667, "highest_NQR_line_MHz": 0.36}, "Tl1": {"Vzz_1e21_V_per_m2": -10.8, "asymmetry": 0.21}, "Tl2": {"Vzz_1e21_V_per_m2": 3.89, "asymmetry": 0.04}, "Sn": {"Vzz_1e21_V_per_m2": 5.29, "asymmetry": 0.98}, "Br1": {"Vzz_1e21_V_per_m2": -13.0, "asymmetry": 0.06, "Vzz_axis": "towards a neighbouring Na", "isotope": "79Br", "quadrupole_coupling_size_MHz": 96.8, "highest_NQR_line_MHz": 48.4}, "Br2": {"Vzz_1e21_V_per_m2": -4.97, "asymmetry": 0.05, "Vzz_axis": "at 61° to its shortest bond (to Na)", "isotope": "79Br", "quadrupole_coupling_size_MHz": 37.1, "highest_NQR_line_MHz": 18.6}, "Br3": {"Vzz_1e21_V_per_m2": 15.6, "asymmetry": 0.19, "Vzz_axis": "towards a neighbouring Sn", "isotope": "79Br", "quadrupole_coupling_size_MHz": 117, "highest_NQR_line_MHz": 58.6}, "Br4": {"Vzz_1e21_V_per_m2": 5.18, "asymmetry": 0.45, "Vzz_axis": "along its bonds to Na and Sn", "isotope": "79Br", "quadrupole_coupling_size_MHz": 38.6, "highest_NQR_line_MHz": 20.0}, "Br5": {"Vzz_1e21_V_per_m2": 7.19, "asymmetry": 0.42, "Vzz_axis": "towards a neighbouring Sn", "isotope": "79Br", "quadrupole_coupling_size_MHz": 53.6, "highest_NQR_line_MHz": 27.6}}}, "structure": {"cell": {"a": 4.465, "b": 18.742, "c": 14.048}, "sites": [["Na", "4a", 0, 0.2188, 0], ["Tl", "4a", 0, 0.1114, 0.3397], ["Tl", "4a", 0, 0.1489, 0.72], ["Sn", "4a", 0, 0.467, 0.5696], ["Br", "4a", 0, 0.0671, 0.9484], ["Br", "4a", 0, 0.278, 0.3583], ["Br", "4a", 0, 0.3232, 0.6408], ["Br", "4a", 0, 0.3722, 0.017], ["Br", "4a", 0, 0.4862, 0.2607]], "relaxed_in": "r²SCAN+rVV10", "starting_structure": "a calculated one from the Alexandria database"}, "ground_state": {"method": "r²SCAN+rVV10", "program": "dft", "energy_above_hull_meV_per_atom": 70, "magnetic_order": "none"}, "notes_on_the_results": {"notes": ["By Löwdin's projections, Br1's p orbital along the axis of Vzz holds 1.89 electrons, and the two across it 1.72 each on average; Br3's p orbital along the axis of Vzz holds 1.69 electrons, and the two across it 1.89 each on average; Br5's p orbital along the axis of Vzz holds 1.73 electrons, and the two across it 1.81 each on average. These counts move charge from anions to cations, so they compare only between sites with like neighbours, and to about 0.03 electron. In our tests an imbalance of under 0.2 electron followed the gradient poorly.", "Where the asymmetry is near 1, Vzz's sign and axis say little."]}, "run_times": {"this_property": ["r²SCAN+rVV10 single point with electric field gradients (18 atoms, 80 k-points): 28 s on 16 vCPUs (Intel Xeon).", "r²SCAN+rVV10 single point (18 atoms, 80 k-points): 33 s on 16 vCPUs (Intel Xeon).", "Together these used 16 vCPU-minutes."]}}